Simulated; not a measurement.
{"material": "amorphous Ge₃₀Te₄₀Se₃₀", "nominal_atomic_percent": {"Ge": 30.0, "Se": 30.0, "Te": 40.0}, "how_its_cells_were_made": "A learned potential (a NEP) cooled 6 melts of about 100 atoms (starting temperature 1200 K) at 0.7 K/ps, under 0.3 GPa, and another, PET-MAD, annealed them. VASP, in r²SCAN+rVV10 without spin, then relaxed each glass's atoms and volume at 0 K. The melts were cooled under a load, which was chosen to bring six trial glasses near their measured densities. So fast a quench leaves more disorder than a real glass has, and the composition may really crystallise or unmix.", "cells": 6, "density": {"method": "The volume that VASP's r²SCAN+rVV10 gave after the learned potential's quench.", "known_error": "It was about 4% under the measured density in 32 chalcogenide glasses and films.", "g_per_cm3": 4.88}, "thermal_conductivity": {"method": "Calculated by the harmonic theory of Allen and Feldman, in r²SCAN+rVV10 without spin, by our plane-wave PAW DFT code. That relaxed each cell's atoms again at its volume, to 0.003 eV/Å, and found its force constants by perturbation theory, at 300 eV and Γ. They were interpolated to 4×4×4 wavevectors, with the long-ranged forces of the Born charges. A mode's diffusivity sums its couplings to the others by the heat flux, and we gave that sum's delta function a Gaussian's standard deviation of 0.32 to 0.33 meV, which is four spacings of the lower half of the modes. The modes have Bose–Einstein statistics, and the structure is frozen at every temperature. Anharmonicity, the long free paths of sound waves, any electrons' heat and a film's interfaces are left out.", "known_error": "It usually reads low, and it failed its check on changes. For about 35 chalcogenide glasses and films at room temperature, it gave a median of about 0.75 of the measured value, and 0.6 to 1.15 for eight in ten. Most bulk selenides read about 0.7, as did Ge₂Sb₂Te₅, the best-measured film, while one laboratory's films and two Te-rich glasses mostly read high. It followed the changes among bulk Ge–Ga–Se glasses, but among like tellurides it did worse than assuming none. Other temperatures are unchecked, and many such glasses soften or crystallise below 600 K.", "numerical_tests": "In tests on about ten chalcogenide cells, another k-point moved the value at 300 K by up to 4%, and the recommended 500 eV by about 1% at most. Leaving out the Born charges' forces lowered it by 2 to 6%. VASP's force constants, with our own sum, gave 7% more in one cell. Twice the atoms moved GeSe₂'s by −1 ± 3%.", "at_300_k_w_per_m_k": 0.128, "its_standard_error_over_the_cells": 0.002, "by_cell_at_300_k_w_per_m_k": {"1": 0.133, "2": 0.136, "3": 0.127, "4": 0.122, "5": 0.123, "6": 0.125}, "thermal_diffusivity_at_300_k_mm2_per_s": 0.106, "by_temperature_w_per_m_k": {"100 K": 0.119, "150 K": 0.124, "200 K": 0.126, "250 K": 0.127, "300 K": 0.128, "400 K": 0.128, "500 K": 0.129, "600 K": 0.129}, "notes_on_the_results": {"cautions": ["Cell 4: It had an imaginary mode of 9.4 cm⁻¹ at Γ, and was pushed along that and relaxed again."]}}, "minimum_thermal_conductivity": {"method": "Cahill and Pohl's formula, for comparison, with the speeds of sound from Voigt's averages of VASP's r²SCAN+rVV10 elastic constants. For those a learned potential proposed how the ions follow a strain.", "known_error": "It reads high. For about 35 chalcogenides, the value at 300 K was a median 1.3 times the measured one, and 1.1 to 2.1 for eight in ten. Such cells' Young's moduli average about 14% under the measured ones, so the speeds are probably a little low.", "longitudinal_and_transverse_speeds_km_per_s": [2.19, 1.17], "at_300_k_w_per_m_k": 0.24, "at_high_temperature_w_per_m_k": 0.25}, "thermodynamics": {"method": "Our harmonic sums over the same r²SCAN+rVV10 modes of our DFT code, at constant volume.", "known_error": "They weren't checked against measurements. They leave out anharmonicity, expansion, the glass transition and the configurational entropy.", "heat_capacity_j_per_g_k": {"100 K": 0.191, "150 K": 0.221, "200 K": 0.236, "250 K": 0.243, "300 K": 0.248, "400 K": 0.252, "500 K": 0.254, "600 K": 0.256}, "vibrational_entropy_at_300_k_j_per_k_and_mole_of_atoms": 44.2, "zero_point_energy_mev_per_atom": 23.7}, "vibrations": {"method": "Our sums over the same harmonic r²SCAN+rVV10 modes and Allen–Feldman diffusivities of our DFT code, with the cells pooled. A participation ratio is 1 where all atoms share a mode's energy equally.", "known_error": "They weren't checked against measurements. In four cells of various glasses, VASP's wavenumbers agreed within about 5 cm⁻¹ (root mean square). So small a cell describes the lowest band poorly, and overstates a localised mode's participation ratio.", "columns": ["per cent of the modes", "their mean diffusivity in mm²/s", "per cent of the conductivity at 300 K", "their mean participation ratio at Γ", "per cent of the infrared intensity at Γ, by the Born charges of every cell"], "by_wavenumber_per_cm": {"0 to 20": [3.0, 0.447, 13.1, 0.33, 0.3], "20 to 40": [10.1, 0.263, 26.1, 0.43, 2.1], "40 to 60": [13.3, 0.186, 24.2, 0.43, 3.6], "60 to 80": [13.6, 0.135, 18.0, 0.44, 4.2], "80 to 100": [10.4, 0.09, 9.1, 0.38, 5.3], "100 to 120": [5.9, 0.047, 2.7, 0.27, 4.5], "120 to 140": [4.7, 0.023, 1.0, 0.16, 4.9], "140 to 160": [3.9, 0.014, 0.5, 0.1, 4.2], "160 to 180": [6.1, 0.016, 0.9, 0.11, 5.8], "180 to 200": [4.6, 0.016, 0.7, 0.09, 6.4], "200 to 220": [5.0, 0.016, 0.7, 0.09, 11.4], "220 to 240": [5.7, 0.021, 1.1, 0.1, 14.2], "240 to 260": [5.0, 0.022, 1.0, 0.1, 14.2], "260 to 280": [4.4, 0.015, 0.6, 0.09, 9.6], "280 to 300": [3.2, 0.01, 0.3, 0.08, 6.4], "300 to 320": [1.3, 0.008, 0.1, 0.07, 2.9]}}, "dielectric_response": {"method": "Perturbation theory in r²SCAN+rVV10 by our DFT code, on one shifted k-point, with the ions' part from the harmonic modes at Γ. One soft mode can dominate that part in a cell, so these are medians over every cell.", "known_error": "These weren't checked against measurements, and defect levels in a quenched cell's gap can inflate them. In 99 chalcogenide cells the electronic constant was a median 6% above that of a method in VASP, and the static one 9%. In cells 1, 2, 3, 5 and 6, the program warned that the k-points may be too few for this response.", "electronic_dielectric_constant": 11.0, "static_dielectric_constant": 17.5, "mean_born_charges_e": {"Ge": 2.31, "Se": -1.59, "Te": -0.53}}, "run_times": ["r²SCAN+rVV10 relaxation, perturbation theory with a field and Allen–Feldman sums in our DFT code, 6 runs (100 atoms): 2,330 to 4,110 s each on 16 vCPUs (AMD EPYC)."]}